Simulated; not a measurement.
{"formula": "ZrTi2Ga2", "space_group": "P4/mbm", "property": "relaxed structure and formation energy", "method": {"name": "r²SCAN", "program": "dft", "known_error": "On alloys and other crystals with few anions or none in our tests, it missed measured formation enthalpies by 0.05 eV per atom and volumes by 1.5% on average. Its competing phases and elements may have used any of our builds. Put on one zero, their energies agreed within 0.13 meV per atom in nine of ten, but about one magnetic run in fifty ended in another state."}, "notes": ["A learned potential took the relaxation's first steps, and DFT finished it. No distortion of lower symmetry was looked for, except any that an order of spins or orbitals brings, so the crystal may be unstable against one.", "The hull is built from a list of measured and predicted phases of these elements, in the same method. Most of those were relaxed by a learned potential and then loosely by DFT, which in a few left the potential's cell as it was.", "In our tests the cohesive energies of 22 transition metals missed by 0.4 eV per atom on average, and a compound carries its elements' errors in proportion.", "The states at the Fermi level are averaged over about 0.1 eV.", "The formation energy is relative to ω-Zr (lower in r²SCAN than its usual form), ω-Ti (lower in r²SCAN than its usual form) and α-Ga.", "Our list of phases has no other structure of this formula, so none was compared.", "r²SCAN can give a metal moments that are too large, or that the real one lacks, and can choose the wrong order."], "structure": {"cell": {"a": 7.316, "c": 3.263}, "sites": [["Zr", "2a", 0, 0, 0], ["Ti", "4h", 0.1765, 0.6765, 0.5], ["Ga", "4g", 0.3778, 0.8778, 0]], "relaxed_in": "r²SCAN", "before_relaxation": {"source": "a calculated one from the Alexandria database", "space_group": "P4/mbm", "cell": {"a": 7.373, "c": 3.224}, "sites": [["Zr", "2a", 0, 0, 0], ["Ti", "4h", 0.1768, 0.6768, 0.5], ["Ga", "4g", 0.3772, 0.8772, 0]]}}, "values": {"formation_energy_eV_per_atom": -0.493, "energy_above_hull_meV_per_atom": 81, "cohesive_energy_eV_per_atom": 4.64, "band_gap_eV": 0.0, "states_at_fermi_level_per_eV_per_atom": 0.78, "unenhanced_sommerfeld_coefficient_mJ_per_K2_per_mol_of_atoms": 1.84, "density_g_per_cm3": 6.21, "volume_Å3_per_atom": 17.46, "magnetic_order": "antiferromagnetic", "kind_of_order_is_decided_in_this_method": true, "net_moment_μB_per_formula_unit": 0.0, "dimensions_of_bonding": 3, "is_polar": false, "nearest_neighbours_Å": {"Ga–Ga": 2.53, "Ti–Ga": 2.65, "Zr–Ga": 2.91}, "neighbours": {"Zr": "4 Ga at 2.91 Å, 8 Ti at 3.15 Å and 2 Zr at 3.26 Å", "Ti": "6 Ga (2 at 2.65 and 4 at 2.76 Å), 4 Zr at 3.15 Å and 2 Ti at 3.26 Å", "Ga": "1 Ga at 2.53 Å, 6 Ti (2 at 2.65 and 4 at 2.76 Å) and 2 Zr at 2.91 Å"}, "lowest_mixture_of_other_formulas": [{"formula": "Zr2Ti3Ga4", "space_group": "P2_1/c", "share_of_atoms": 0.36, "formation_energy_eV_per_atom": -0.619, "structure_is_by_analogy": true}, {"formula": "Ti5Ga3", "space_group": "I4/mcm", "share_of_atoms": 0.32, "formation_energy_eV_per_atom": -0.507, "structure_is_from": "the Materials Project"}, {"formula": "Zr3Ti2Ga3", "space_group": "P6_3/mcm", "share_of_atoms": 0.32, "formation_energy_eV_per_atom": -0.591, "structure_is_from": "the Materials Project"}], "energy_above_that_mixture_meV_per_atom": 81}, "run_times": {"relaxation_and_ground_state": ["The learned potential PET-MAD, first guess at the structure, which DFT may not use (10 atoms): 10 s on 4 vCPUs (Intel Xeon).", "r²SCAN single point, 7 runs (10 atoms): from 7 s (252 k-points, light settings) to 29 s (252 k-points, spin-polarised, light settings) on 4 vCPUs (Intel Xeon), summing to 1.9 min.", "r²SCAN single point, 6 runs (spin-polarised): from 15 s (10 atoms, 252 k-points, light settings) to 49 s (20 atoms, 250 k-points) on 16 vCPUs, summing to 2.4 min.", "r²SCAN relaxation, 5 runs (spin-polarised): from 14 s (10 atoms, 216 k-points, 4 steps) to 30 s (20 atoms, 108 k-points, 4 steps) on 16 vCPUs, summing to 1.7 min.", "r²SCAN single point with band energies (20 atoms, 250 k-points, bands at 88 k-points, spin-polarised): 40 s on 16 vCPUs (AMD EPYC).", "Together these used 85 vCPU-minutes."]}}